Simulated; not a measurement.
{"formula": "MgPa4O10", "space_group": "I4/m", "property": "a calculation that gave no result", "of": {"calculation": "the phonons' Boltzmann equation", "settings": {"functional": "r2SCAN", "temperature": 300, "grain": 100}}, "method": {"name": "the phonons' Boltzmann equation, for the crystal as relaxed in r²SCAN", "program": "dft"}, "notes": ["The remaining notes are on the crystal's structure and ground state.", "Few compounds of Pa have been made, so a missing competing phase is likelier than usual.", "A partly filled 5f shell has several states in r²SCAN, and a calculation can end in one that is up to 0.1 eV per atom above the lowest, with another gap and another ranking of the magnetic orders.", "r²SCAN can give a metal moments that are too large, or that the real one lacks, and can choose the wrong order."], "caution": "The crystal's structure or ground state is in some doubt; see the notes after the results.", "structure": {"cell": {"a": 8.488, "c": 5.362}, "sites": [["Mg", "2a", 0, 0, 0], ["Pa", "8h", 0.2046, 0.3982, 0], ["O", "4d", 0, 0.5, 0.25], ["O", "16i", 0.1002, 0.2019, 0.2517]], "relaxed_in": "r²SCAN", "starting_structure": "a calculated one from the Alexandria database"}, "ground_state": {"method": "r²SCAN", "program": "dft", "energy_above_hull_meV_per_atom": 0, "magnetic_order": "ferromagnetic"}, "notes_on_the_results": {"notes": ["The conductivity isn't settled, since in 2 of the first 2 pairs of displaced supercells the electrons settled with other magnetic moments than the crystal's at rest. The supercells have other k-points and another smearing than the ground state, which can change a metal's moments too.", "The remaining notes are on the crystal's structure and ground state.", "The ground state's moments on protactinium are the spins alone, without the orbital moments that spin–orbit coupling brings. The real moments on protactinium, and their order, may be quite different, or they may vanish.", "The ground state's Fermi level lies about 0.4 eV above a gap of about 3.4 eV, with 2 electrons between them for every 15 atoms. r²SCAN puts the filled 5f levels of protactinium too high and the empty ones too low, which can close a gap, and then makes its magnetic order unreliable. Such salts are usually insulators, so the real crystal may well have a gap.", "Spin–orbit coupling takes the ground state's density of states at the Fermi level from 0.40 to 0.61 per eV per atom. So large a change may come from a sharp peak, and is then unreliable.", "Spin–orbit coupling takes the ground state's largest spin moment from 0.38 to 0.24 μB."]}, "run_times": {"this_calculation": ["Drawing of randomly displaced supercells: 2 s on 4 vCPUs (AMD EPYC).", "r²SCAN single point, 4 runs (spin-polarised): from 48 s (45 atoms, 36 k-points) to 93 s (75 atoms, 18 k-points) on 16 vCPUs (AMD EPYC), summing to 5.1 min.", "Together these used 81 vCPU-minutes."]}}